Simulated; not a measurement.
{"formula": "BaScPt2Zn", "space_group": "I-4m2", "property": "orbital make-up of the electronic states", "method": {"name": "r²SCAN, with Löwdin's projections of the states", "program": "our DFT code", "known_error": "In our tests on 61 crystals, our DFT code and VASP agreed within 0.05 eV on a centre and 1 point on a share nine times in ten, but another choice of orbitals often changes a share by 10 to 60% of itself, and typically moves a centre by 0.1 eV, or by 0.3 for an early metal's d and 0.7 for a metal's p."}, "notes": ["Our DFT code projects the states on free atoms' orbitals, made orthogonal by Löwdin's method, and our own script averages over energy, so counts and shares are approximate.", "A shell's centre is the mean energy of the middle 80% of its filled states, over all its element's atoms, and its marks are the means around their 10% and 90% points. Its count includes its share of the bonds, so a formally empty shell has one too.", "In our tests against measurement (in arXiv:1505.05245 and arXiv:2007.11150), r²SCAN put the d states of Zn and Cd 1.6 to 3.2 eV too high.", "Energies are from the Fermi level, and states are counted down to −12 eV, or −17 for Ba 5p, Sc 3d and Zn 3d. A shell may have gaps between its marks, so its centre is a mean and needn't be a level. Weight in a distant band can pull a mark far out, and the centre too.", "Densities of states are of both spins, and are converged to about 5%, except beside narrow peaks and in dips. Those at the Fermi level are averaged over about 0.1 eV, so beside a steep edge they take in its tail.", "The rest of the states lies in shells that aren't named, such as most elements' outer s, or in no orbital, as between the atoms. Most metals' empty p shells aren't projected on, so their neighbours' counts and shares take in part of that weight.", "The empty d shell of Ba is projected on for the shares, and not for the counts.", "The d shells of Ba and Sc are wide enough to take in part of the neighbours' states, so their weight in the filled states and at the Fermi level can be too high.", "These states are calculated without spin–orbit coupling, which would split Ba 5p and Pt 5d."], "values": {"filled_shells": {"Ba 5p": {"electrons_per_atom": 6.0, "centre_eV": -13.58, "lower_mark_eV": -13.8, "upper_mark_eV": -12.8}, "Sc 3d": {"electrons_per_atom": 1.9, "centre_eV": -2.72, "lower_mark_eV": -5.1, "upper_mark_eV": -0.2}, "Pt 5d": {"electrons_per_atom": 9.2, "centre_eV": -3.46, "lower_mark_eV": -4.5, "upper_mark_eV": -2.5}, "Zn 3d": {"electrons_per_atom": 10.0, "centre_eV": -7.33, "lower_mark_eV": -7.4, "upper_mark_eV": -7.1}}, "states_at_the_fermi_level_per_eV_per_atom": 0.55, "mean_states_per_eV_per_atom_in_ranges_from_the_fermi_level": {"−1.5 to 0 eV": 0.36, "−0.3 to 0 eV": 0.58, "0 to 0.3 eV": 0.65, "0 to 1.5 eV": 0.77}, "shares_at_the_fermi_level_percent": {"Sc 3d": 29, "Ba 5d": 24, "Pt 5d": 10, "the rest": 38}, "states_at_the_fermi_level_per_eV_per_atom_of_its_element": {"Ba 5d": 0.65, "Sc 3d": 0.78, "Pt 5d": 0.14, "Zn 3d": 0.009}}, "structure": {"cell": {"a": 4.304, "c": 12.024}, "sites": [["Ba", "2a", 0, 0, 0], ["Sc", "2c", 0, 0.5, 0.25], ["Pt", "4e", 0, 0, 0.3828], ["Zn", "2d", 0, 0.5, 0.75]], "relaxed_in": "r²SCAN", "starting_structure": "a calculated one from the Alexandria database"}, "ground_state": {"method": "r²SCAN", "program": "our DFT code", "energy_above_hull_meV_per_atom": 60, "magnetic_order": "none"}, "notes_on_the_results": {"notes": ["Within 1.5 eV of the Fermi level the density of states, per eV and atom and averaged over about 0.1 eV, is highest (1.08) at +0.65 eV. It stays above half of that from +0.08 to +1.28 eV. Within 1.5 eV of the Fermi level it is lowest (0.22) at −0.75 eV."]}, "run_times": {"this_property": ["Our DFT code, r²SCAN single point with density of states, 2 runs (5 atoms, 9×9×9 k-mesh, 16×16×16 k-mesh for the density of states): 73 to 74 s each on 4 vCPUs (AMD EPYC).", "Of these, the runs added for the analysis of the shells (methods run: r²SCAN) used 4.9 vCPU-minutes.", "Of these, the runs added for the analysis of the Fermi level (methods run: r²SCAN) used 4.9 vCPU-minutes.", "A calculation may also rest on runs that weren't added for it."]}}